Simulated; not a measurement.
{"formula": "ScRu5Al4", "space_group": "P4/mmm", "property": "Bader charges", "method": {"name": "r²SCAN, with Bader's analysis of the density", "program": "our DFT code", "known_error": "In our tests on over 100 crystals, our DFT code's and VASP's mean charges of an element differed by 0.01 e in the median, and by about 0.3 e at most, in perchlorates, where our DFT code's match a calculation with all the electrons."}, "notes": ["Sites are numbered by element in the order of the structure's list, and are given only where an element's atoms differ by 0.05 e or more.", "A Bader charge is not an oxidation state: in a salt it's usually smaller, and in an alloy it also counts how the atoms share the space.", "Our own script averages the atoms' charges, and gives any maximum of the density on a bond between two like atoms of a non-metal or metalloid to those atoms.", "Electrons between the atoms, as in an electride, count as an atom's unless the density has a maximum there."], "structure": {"cell": {"a": 3.033, "c": 15.087}, "sites": [["Sc", "1a", 0, 0, 0], ["Ru", "1d", 0.5, 0.5, 0.5], ["Ru", "2h", 0.5, 0.5, 0.1118], ["Ru", "2h", 0.5, 0.5, 0.3054], ["Al", "2g", 0, 0, 0.208], ["Al", "2g", 0, 0, 0.4025]], "relaxed_in": "r²SCAN", "starting_structure": "a calculated one from the Alexandria database"}, "values": {"mean_charges_e": {"Sc": 1.47, "Ru": -1.9, "Al": 2.01}, "charges_of_unlike_sites_e": {"Ru1": -2.02, "Ru2": -1.71, "Ru3": -2.03}, "mean_basin_volumes_Å3": {"Sc": 9.5, "Ru": 21.6, "Al": 5.3}}, "ground_state": {"method": "r²SCAN", "program": "our DFT code", "energy_above_hull_meV_per_atom": 30, "magnetic_order": "none"}, "run_times": {"this_property": ["Our DFT code, r²SCAN single point with Bader charges (10 atoms, 676 k-points): 25 s on 4 vCPUs (AMD EPYC)."]}}